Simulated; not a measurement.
{"formula": "Sc3CS2", "space_group": "C2/m", "property": "electric field gradients and quadrupole couplings", "method": {"name": "r²SCAN", "program": "dft", "known_error": "In our tests on 74 crystals, 83 quadrupole couplings of various elements lay typically 10% from the measured ones, and within 25% four times in five, though small ones can be far off."}, "notes": ["The gradients are for atoms at rest. Vzz is the tensor's principal value of largest size. A coupling is the size of eQVzz/h, for the isotope's tabulated quadrupole moment Q (Stone, IAEA, INDC(NDS)-0833, 2021). A site's number counts its element's sites in the structure's order."], "caution": "Some of these results are doubtful; see the notes after them.", "values": {"sites": {"Sc1": {"Vzz_1e21_V_per_m2": 1.72, "asymmetry": 0.59, "Vzz_axis": "towards a neighbouring S", "isotope": "45Sc", "quadrupole_coupling_size_MHz": 9.17, "highest_NQR_line_MHz": 1.89}, "Sc2": {"Vzz_1e21_V_per_m2": 1.69, "asymmetry": 0.75, "Vzz_axis": "towards a neighbouring S", "isotope": "45Sc", "quadrupole_coupling_size_MHz": 8.99, "highest_NQR_line_MHz": 1.81}, "C": {"Vzz_1e21_V_per_m2": 0.02}, "S1": {"Vzz_1e21_V_per_m2": -0.43, "asymmetry": 0.08, "isotope": "33S", "quadrupole_coupling_size_MHz": 0.73, "highest_NQR_line_MHz": 0.365}, "S2": {"Vzz_1e21_V_per_m2": -2.13, "asymmetry": 0.34, "isotope": "33S", "quadrupole_coupling_size_MHz": 3.58, "highest_NQR_line_MHz": 1.82}, "S3": {"Vzz_1e21_V_per_m2": 1.33, "asymmetry": 0.73, "isotope": "33S", "quadrupole_coupling_size_MHz": 2.24, "highest_NQR_line_MHz": 1.21}}}, "structure": {"cell": {"a": 6.132, "b": 10.614, "c": 6.268, "beta": 109.12}, "sites": [["Sc", "4i", 0.2889, 0, 0.7847], ["Sc", "8j", 0.2466, 0.3194, 0.7825], ["C", "4g", 0, 0.3328, 0], ["S", "2a", 0, 0, 0], ["S", "2d", 0, 0.5, 0.5], ["S", "4h", 0, 0.1606, 0.5]], "relaxed_in": "r²SCAN", "starting_structure": "a guess, made by putting other elements into another crystal's structure, and relaxing or resizing it with learned potentials"}, "ground_state": {"method": "r²SCAN", "program": "dft", "energy_above_hull_meV_per_atom": 0, "magnetic_order": "none"}, "notes_on_the_results": {"notes": ["At C, S1, S2 and S3, a coarser mesh of k-points may change the gradient by up to a quarter, or by 0.04 × 10²¹ V/m² where it is small.", "At C the asymmetry comes out as 0.37. Only Vzz is given as a value, and it shows only that the gradient is near zero, since in a metal so small a one may be mostly the k-mesh's noise.", "The remaining notes are on the crystal's structure and ground state.", "Learned potentials relaxed some other structures of this formula and put them higher, and DFT didn't calculate them, so one may still be lower."]}, "run_times": {"this_property": ["r²SCAN single point with electric field gradients, 2 runs (12 atoms): 11 s (8×8×8 k-mesh) and 16 s (972 k-points) on 16 vCPUs (AMD EPYC)."]}}